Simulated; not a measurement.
{"formula": "FeCo2AlC", "space_group": "P4/mmm", "property": "relaxed structure and formation energy", "method": {"name": "r²SCAN", "program": "dft", "known_error": "On magnetic metals in our tests, it missed measured formation enthalpies by 0.08 eV per atom and volumes by 2% on average. Its competing phases and elements may have used any of our builds. Put on one zero, their energies agreed within 0.13 meV per atom in nine of ten, but about one magnetic run in fifty ended in another state."}, "notes": ["A learned potential took the relaxation's first steps, and DFT finished it. No distortion of lower symmetry was looked for, except any that an order of spins or orbitals brings, so the crystal may be unstable against one.", "The hull is built from a list of measured and predicted phases of these elements, in the same method. Most of those were relaxed by a learned potential and then loosely by DFT, which in a few left the potential's cell as it was.", "In our tests the cohesive energies of 22 transition metals missed by 0.4 eV per atom on average, and a compound carries its elements' errors in proportion.", "The states at the Fermi level are averaged over about 0.1 eV.", "Our list of phases has no other structure of this formula, so none was compared.", "r²SCAN puts the magnetic metals Cr, Fe and Co too low in energy beside many of their compounds, so one that has been made can seem unstable, most of all where that element is among its competing phases. In our tests, the formation energies of CoSb, Co₂P, Zr₂Co, HfCo₂, FeGe, FeSi and Cr₃Si lay about 0.1 to 0.2 eV per atom above measured ones, but those of Pt's alloys with Cr or Fe (CrPt₃, FePt, FePt₃ and Fe₃Pt) lay about as far below.", "r²SCAN can give a metal moments that are too large, or that the real one lacks, and can choose the wrong order."], "caution": "Some of these results are doubtful; see the notes after them.", "structure": {"cell": {"a": 3.708, "c": 3.765}, "sites": [["Fe", "1a", 0, 0, 0], ["Co", "2e", 0, 0.5, 0.5], ["Al", "1c", 0.5, 0.5, 0], ["C", "1b", 0, 0, 0.5]], "relaxed_in": "r²SCAN", "before_relaxation": {"source": "a calculated one from the Alexandria database", "space_group": "P4/mmm", "cell": {"a": 3.723, "c": 3.739}, "sites": [["Fe", "1a", 0, 0, 0], ["Co", "2e", 0, 0.5, 0.5], ["Al", "1c", 0.5, 0.5, 0], ["C", "1b", 0, 0, 0.5]]}}, "values": {"formation_energy_eV_per_atom": -0.058, "energy_above_hull_meV_per_atom": 256, "cohesive_energy_eV_per_atom": 5.12, "band_gap_eV": 0.0, "states_at_fermi_level_per_eV_per_atom": 0.32, "unenhanced_sommerfeld_coefficient_mJ_per_K2_per_mol_of_atoms": 0.76, "density_g_per_cm3": 6.82, "volume_Å3_per_atom": 10.35, "magnetic_order": "antiferromagnetic", "kind_of_order_is_decided_in_this_method": true, "net_moment_μB_per_formula_unit": 0.0, "dimensions_of_bonding": 3, "is_polar": false, "nearest_neighbours_Å": {"Co–C": 1.85, "Fe–C": 1.88, "Fe–Al": 2.62}, "neighbours": {"Fe": "2 C at 1.88 Å (180° apart), 4 Al at 2.62 Å and 8 Co at 2.64 Å", "Co": "2 C at 1.85 Å (180° apart), 4 Co at 2.62 Å, 4 Fe at 2.64 Å and 4 Al at 2.64 Å", "Al": "4 Fe at 2.62 Å and 8 Co at 2.64 Å [cuboctahedron]", "C": "4 Co at 1.85 Å and 2 Fe at 1.88 Å [CCo₄Fe₂ octahedron]"}, "shortest_distances_of_other_pairs_Å": {"Fe–Fe": 3.71, "Al–Al": 3.71}, "lowest_mixture_of_other_formulas": [{"formula": "Co2FeAl", "space_group": "Fm-3m", "share_of_atoms": 0.8, "formation_energy_eV_per_atom": -0.393, "structure_is_from": "the Materials Project"}, {"formula": "C", "share_of_atoms": 0.2}], "energy_above_that_mixture_meV_per_atom": 256}, "notes_on_the_results": {"notes": ["The formation energy is relative to ferromagnetic bcc Fe, ferromagnetic fcc Co (lower in r²SCAN than its usual form), fcc Al and graphite.", "In its magnetic order, a distortion strains the crystal by up to 0.7% and shifts atoms by up to 0.02 Å, which is averaged out in the structure that is given."]}, "run_times": {"relaxation_and_ground_state": ["The learned potential PET-OMat, first guess at the structure, which DFT may not use (5 atoms): 9 s on 4 vCPUs (AMD EPYC).", "r²SCAN single point, 18 runs: from 5 s (5 atoms, 864 k-points, light settings) to 42 s (10 atoms, 432 k-points, spin-polarised, light settings) on 4 vCPUs, summing to 5.1 min.", "r²SCAN single point, 6 runs (10 atoms, spin-polarised): from 8 s to 31 s (both of those: 1,000 k-points) on 16 vCPUs, summing to 96 s.", "r²SCAN relaxation (5 atoms, 686 k-points, spin-polarised, 5 steps): 24 s on 4 vCPUs (Intel Xeon).", "r²SCAN relaxation, 5 runs (10 atoms, spin-polarised): from 9 s (384 k-points, 5 steps) to 29 s (350 k-points, 7 steps) on 16 vCPUs, summing to 1.7 min.", "r²SCAN single point with band energies (10 atoms, 1,000 k-points, bands at 355 k-points, spin-polarised): 64 s on 16 vCPUs (Intel Xeon).", "Together these used 93 vCPU-minutes."]}}